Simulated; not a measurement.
{"step": "Si2H6* → SiH3SiH2* + H*", "covered_by": "I*, 7 in the cell, or 5.6 a nm²", "face": "tetragonal MoSi₂(112)", "about": "Part of a network of reactions for the thermal atomic layer deposition of MoSi2 on itself. The slab was cut from the crystal at rev-vdW-DF2's lattice (a = 3.215, c = 7.867 Å), and is 8.3 Å thick, with its lowest 57% of atoms held and Si outermost. In rev-vdW-DF2 it had the lowest surface energy of 19 endings of 9 low-index faces that aren't polar, each in its smallest cell, at chemical potentials midway between those of the film's equilibria with its two neighbouring solids. In rev-vdW-DF2's tests of this slab with Cl, CO and an adatom, a finer k-mesh than the energies' moved an energy of adsorption by up to 0.02 eV (1.8%), a wider cell (where the site was the same) by 0.03 eV (2.3%), and more held layers by 0.09 eV (7.4%), where the percentages are of those energies' mean size. Its outer atoms shift off their symmetric places, in patterns that lie within 0.02 eV a cell of one another. The film is taken to be this form of the crystal, though it may grow in another, or be amorphous.", "method": "Plane-wave PAW DFT in our DFT code. rev-vdW-DF2 made the structures and vibrations, from starts that learned potentials proposed, and r²SCAN+rVV10, optB88-vdW and RPBE are single points on those structures. optB88-vdW is close kin to rev-vdW-DF2, so their agreement shows little. RPBE has no dispersion, so it binds large fragments too weakly, to the slab and to each other. A star marks what is adsorbed. Energies are electronic, with no zero-point energy unless they say so. PET-MAD ran with D3 dispersion. The slab is Mo24Si60, with its lowest 48 atoms held, in a cell of 1.24 nm² by 27.5 Å, with a dipole correction. Its k-mesh is 2×2 shifted for structures and 3×3 for energies, which are extrapolated from a Gaussian smearing of 0.2 eV. Each energy had a search for lower electronic states. rev-vdW-DF2's also tested for a magnet, and the other methods have spin only where it found one. In a bond or a structure the slab's atoms are marked (s) and the layer's (l), and z is from the slab's highest atom under the layer alone. Atoms count as bonded within 1.22 times the sum of their covalent radii plus 0.1 Å, and hollows of different stacking aren't told apart. Wavenumbers are with the slab held still, so by the reduced mass the stretch of a bond to one of its atoms is too low, by up to about half where that atom is much the lighter. The layer is held still too, so the stretch of a heavy atom's bond to one of its light atoms can be several times too low. The layer's copies are spectators, and whatever the equation names is added to them. Every structure has that same count, which stay whole on the slab but are arranged anew, and its energy is taken against the layer alone, as its own search arranged it, which needn't be the lowest way. What is added can squeeze the spectators into the rest of a small cell, which can cost more than on a wide face at this coverage. Only a metal atom that is added, bare or in a complex, may bond to spectators, and not if one of its ligands is their like. Any other bond to one counts as another species, and so as another step. Whether such a layer would form, or last at a process's temperature, isn't tested here. Each reactant and product is at its lowest found, in a cell of its own with the whole layer. But Si2H6* was sought by landing the free molecule, so a lower form may lie behind a barrier. A path may pass through such a form, and the values still count from the given one.", "the_layer_alone_in_rev-vdW-DF2": {"copies_by_their_bonds": {"I to 1 Si": 6, "I to 1 Mo and 2 Si": 1}, "it_rebuilds_the_face": "It moves atoms of the slab by up to about 1.0 Å."}, "search": "The learned potential PET-MAD began 18 scans and 40 guesses with the bonds half made, tried tops in 160 further arrangements of the spectators, and refined the lowest. Another search began from a low pose of Si2H6* that DFT had relaxed. DFT tried only the lowest few paths, and a lower one may exist. Moves between sites, of the spectators too, are taken to be faster than the step.", "known_errors": ["Against 15 barriers of small molecules on Ru, Rh, Ir and NiAl, derived from measurements (three are those of functionals that match molecular beams, one of them RPBE), the mean absolute error was 0.41 eV (46% of the mean size) in rev-vdW-DF2, 0.50 (55%) in r²SCAN+rVV10, 0.35 (39%) in optB88-vdW and 0.16 (18%) in RPBE. On average rev-vdW-DF2 put the 7 from the gas 0.56 eV (77%) too low, the 5 splittings on the surface 0.29 eV (31%) too low and the 3 recombinations 0.28 eV (22%) too high. In rev-vdW-DF2, 29 differences between them of over 0.2 eV (0.87 on average) were 58% off, and 86% had the right sign. So rev-vdW-DF2 missed our pass mark (0.2 eV and 25%, with differences under 50% off and 85% right in sign). RPBE met it. Trends between faces are barely tested. No measured case had a halogen, a precursor or a large ligand, or was on Mo or a silicide.", "That check is of clean faces. Among spectators only two values were checked, water's binding among O on Ru and CO's barrier to burning among O on Rh (with 0.44 of a layer, against the measured 0.5), and the mean absolute error was 0.18 eV (20% of the mean size) in rev-vdW-DF2, 0.33 (37%) in r²SCAN+rVV10, 0.18 (21%) in optB88-vdW and 0.27 (30%) in RPBE. These are too few for a pass.", "A lower arrangement may exist. A fragment that is no step's reactant has seldom had such a start.", "Of 161 random states and tops on covered faces, a search twice as long from another seed found one lower by over 0.1 eV for 29 (18%), by 1.12 eV at most, and only a higher one for 25. It found one for 1 of the 2 that had none.", "In 14 random cases with no spin in the narrower cells, VASP's r²SCAN+rVV10 gave the saddles' heights over their two ends within 0.008 eV of this program's on average (1.0% of their mean size), and 0.04 eV at worst."], "outcome": "The top is a saddle that was converged on DFT's forces, with a negative curvature along its mode. DFT relaxations from its two sides gave the structures before and after it. Those could stop at 0.05 eV/Å, so either may be a shelf and no true minimum.", "top_above_the_reactants_eV": {"covered": {"rev-vdW-DF2": 0.74, "r²SCAN+rVV10": 0.7, "optB88-vdW": 0.95, "RPBE": 1.61, "range": "0.91 eV, 91% of their mean size (0.25 eV without RPBE)"}, "clean": {"rev-vdW-DF2": 0.42, "r²SCAN+rVV10": 0.43, "optB88-vdW": 0.5, "RPBE": 0.47}}, "top_above_the_free_molecule_eV": {"covered": {"rev-vdW-DF2": 0.4, "r²SCAN+rVV10": 0.33, "optB88-vdW": 0.49, "RPBE": 1.91, "range": "1.58 eV, 202% of their mean size (0.16 eV without RPBE)", "signs": "agree"}, "clean": {"rev-vdW-DF2": 0.03, "r²SCAN+rVV10": 0.05, "optB88-vdW": 0.03, "RPBE": 0.68}}, "top_above_the_products_eV": {"covered": {"rev-vdW-DF2": 0.8, "r²SCAN+rVV10": 1.01, "optB88-vdW": 0.84, "RPBE": 0.91, "range": "0.21 eV, 24% of their mean size (0.21 eV without RPBE)"}, "clean": {"rev-vdW-DF2": 1.57, "r²SCAN+rVV10": 1.76, "optB88-vdW": 1.64, "RPBE": 1.64}}, "reaction_energy_eV": {"covered": {"rev-vdW-DF2": -0.06, "r²SCAN+rVV10": -0.31, "optB88-vdW": 0.11, "RPBE": 0.7, "range": "1.01 eV, 342% of their mean size (0.42 eV without RPBE)", "signs": "differ"}, "clean": {"rev-vdW-DF2": -1.16, "r²SCAN+rVV10": -1.33, "optB88-vdW": -1.14, "RPBE": -1.17}}, "rise_of_the_top_from_the_clean_face_eV": {"rev-vdW-DF2": 0.37, "r²SCAN+rVV10": 0.28, "optB88-vdW": 0.46, "RPBE": 1.23, "range": "0.95 eV, 162% of their mean size (0.18 eV without RPBE)", "signs": "agree"}, "rates": {"about": "By transition-state theory, at kT/h over the highest in free energy of the top and the two sides, with no tunnelling, diffusion or count of equivalent paths. Where two fragments meet, a constant is per site, and is to be multiplied by both coverages. The adsorbate's atoms vibrate harmonically on a rigid slab, with imaginary modes and those under 50 cm⁻¹ raised to that, which understates the entropy of what is loosely bound. They leave out the layer's own vibrations and the entropy of its arrangements.", "°C": [200, 300, 400], "forward": {"rev-vdW-DF2_zero_point_change_to_the_top_eV": -0.04, "rev-vdW-DF2_prefactor_over_the_top_at_300_°C_per_s": "1.2e+11", "log10_rate_constant_per_s": {"rev-vdW-DF2": [3.6, 4.9, 5.8], "r²SCAN+rVV10": [4.1, 5.3, 6.1], "optB88-vdW": [1.4, 3.1, 4.3], "RPBE": [-5.6, -2.7, -0.6], "range": [9.7, 8.0, 6.7], "range_without_RPBE": [2.7, 2.2, 1.8]}}, "backward": {"rev-vdW-DF2_zero_point_change_to_the_top_eV": -0.02, "rev-vdW-DF2_prefactor_over_the_top_at_300_°C_per_s": "2.7e+12", "log10_rate_constant_per_s": {"rev-vdW-DF2": [4.1, 5.6, 6.6], "r²SCAN+rVV10": [1.9, 3.8, 5.1], "optB88-vdW": [3.7, 5.2, 6.3], "RPBE": [3.0, 4.6, 5.8], "range": [2.2, 1.8, 1.5], "range_without_RPBE": [2.2, 1.8, 1.5]}}, "from_the_gas": {"about": "Of an ideal gas that is trapped at every collision, and then either leaves or takes this step, on 15 sites a nm². It assumes a free way to where the path begins, which may be a ready hole in the layer, so the real chance may be orders of magnitude lower.", "collisions_per_site_and_s_at_10_Pa": [10000.0, 9300.0, 8600.0], "log10_chance_per_collision_if_the_way_in_is_free": {"rev-vdW-DF2": [-8.6, -7.8, -7.1], "r²SCAN+rVV10": [-7.9, -7.1, -6.6], "optB88-vdW": [-9.6, -8.6, -7.8], "RPBE": [-24.7, -21.1, -18.4], "range": [16.8, 14.0, 11.8], "range_without_RPBE": [1.7, 1.5, 1.2]}}}, "in_rev-vdW-DF2": {"apart": {"Si2H6*": "it lies clear of the slab", "H*": "H to 1 Mo and 1 Si", "SiH3SiH2*": "Si to 1 Si"}, "along_the_path": {"before": {"eV_against_the_top_on_the_structures_mesh": -0.13, "parting_Si1–H4_Å": 1.62, "bonded": "Si to 1 Mo; H to 1 Mo"}, "top": {"eV_against_the_top_on_the_structures_mesh": 0.0, "parting_Si1–H4_Å": 2.12, "bonded": "Si to 1 Mo and 1 Si; H to 1 Mo"}, "after": {"eV_against_the_top_on_the_structures_mesh": -0.05, "parting_Si1–H4_Å": 2.61, "bonded": "Si to 1 Mo and 1 Si; H to 1 Mo and 1 Si"}}, "at_the_top": {"bonds_to_the_slab_Å": {"Si1–Si(s)": [2.69], "Si1–Mo(s)": [2.73], "H4–Mo(s)": [1.76]}, "own_bonds_Å": {"Si1–H2": 1.49, "Si1–H3": 1.51, "Si1–Si5": 2.38, "Si5–H6": 1.5, "Si5–H7": 1.49, "Si5–H8": 1.49}, "bader_charge_e": -0.25, "bader_charges_e": {"Si1": 1.27, "H2": -0.65, "H3": -0.64, "H4": -0.29, "Si5": 2.01, "H6": -0.66, "H7": -0.64, "H8": -0.64}, "work_function_eV": {"the_layer_alone": 5.22, "with_it": 5.11}, "wavenumbers_cm-1": "433i 70 114 125 174 204 265 411 429 487 512 576 671 700 837 885 895 922 1671 2029 2124 2151 2155 2166", "to_the_nearest_spectators_Å": ["H3–I(l) 2.86", "H2–I(l) 3.01", "Si5–I(l) 3.55"], "structure_Å": "Si1 0.00 0.00 1.11; H2 -1.48 0.13 1.07; H3 0.41 1.40 1.51; H4 1.54 -1.13 0.18; Si5 0.52 -1.25 3.06; H6 -0.72 -1.96 3.52; H7 1.61 -2.24 2.84; H8 0.90 -0.28 4.13; Mo(s) 0.98 -0.55 -1.38; Si(s) 0.15 1.81 -0.87; I(l) 0.28 4.16 2.22; I(l) -4.15 0.79 2.30; I(l) 3.37 0.71 2.22"}}, "notes": ["In RPBE the reactant lies above the free molecule at this structure, so barriers and rates from that state mean little there."], "notes_on_the_results": {"doubts": ["Si2H6*, with the layer, moves an atom of the slab by about 0.99 Å, so it doesn't simply lie on the face as that was cut.", "H*, with the layer, moves an atom of the slab by about 0.96 Å, so it doesn't simply lie on the face as that was cut.", "SiH3SiH2*, with the layer, moves an atom of the slab by about 1.6 Å, so it doesn't simply lie on the face as that was cut.", "The top, with the layer, moves an atom of the slab by about 0.82 Å, so it doesn't simply lie on the face as that was cut."]}, "run_times": ["a search for a fragment's layers with the learned potential PET-MAD (102 atoms): 2,400 s on 16 vCPUs (AMD EPYC).", "anneals by molecular dynamics, and relaxations with a learned potential, and not DFT (91 atoms): 99 s on one shared H100.", "relaxations with a learned potential, and not DFT (91 atoms): 2 s on one shared H100.", "rev-vdW-DF2 relaxation of a slab in our DFT code, 5 runs (91 atoms): 81 to 114 s each on 16 vCPUs (AMD EPYC, Intel Xeon).", "rev-vdW-DF2 single point on a slab in our DFT code, with a search for lower electronic states, 4 runs (91 to 99 atoms): 32 to 467 s each on 16 vCPUs (AMD EPYC, Intel Xeon).", "a search for a fragment's poses with the learned potential PET-MAD (92 atoms): 175 s on 16 vCPUs (AMD EPYC).", "a search for a step's saddles with the learned potential PET-MAD, 3 runs (92 to 99 atoms): 1,143 to 1,335 s each on 16 vCPUs (AMD EPYC).", "a search for a fragment's poses among spectators with the learned potential PET-MAD (99 atoms): 629 s on 16 vCPUs (Intel Xeon).", "rev-vdW-DF2 search for a saddle and its ends in our DFT code, with the learned potential PET-MAD choosing the steps, 2 runs (99 atoms): 270 to 904 s each on 16 vCPUs (AMD EPYC).", "r²SCAN+rVV10 single point on a slab in our DFT code, with a search for lower electronic states, 2 runs (91 to 99 atoms): 132 to 152 s each on 16 vCPUs (AMD EPYC).", "optB88-vdW single point on a slab in our DFT code, with a search for lower electronic states, 2 runs (91 to 99 atoms): 63 to 70 s each on 16 vCPUs (AMD EPYC).", "RPBE single point on a slab in our DFT code, with a search for lower electronic states, 2 runs (91 to 99 atoms): 94 to 124 s each on 16 vCPUs (Intel Xeon).", "rev-vdW-DF2 force constants of an adsorbate by finite differences in our DFT code, 2 runs (99 atoms): 410 to 685 s each on 16 vCPUs (AMD EPYC, Intel Xeon)."]}